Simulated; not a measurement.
{"material": "amorphous La₀.₇Ta₀.₃O₁.₈ on GaN", "family": "amorphous insulators on GaN and silicon carbide", "design": {"channel": "GaN", "host": "La", "guest": "Ta", "share": 0.3, "nitrogen": 0}, "what": "one cell of amorphous La₀.₇Ta₀.₃O₁.₈", "formula": "La24Ta10O61", "method": "Quenched from the melt with the learned potential PET-MAD, which also gave the vibrations, and relaxed with its cell in r²SCAN (our DFT code). The gap with vibrations is from one snapshot, so its difference from the gap at rest is noisy. A gap is at Γ. It passes over one filled level for every 20 anions, and up to as many empty ones that are spread over fewer than ten atoms. The optical permittivity is from r²SCAN in VASP.", "check_against_measurements": {"summary": "Barriers for holes were compared with 18 photoemission values from three groups, mostly of simple oxides on GaN. A change of insulator within one group's values was 0.63 eV off, against 1.03 eV for predicting no change, but among the metal oxides alone it was hardly better than predicting no change. Barriers for electrons failed the same check (1.6 eV off, no better than no change), and oxynitrides, the interface's own dipole and the other properties are unchecked.", "properties": {"barrier for holes": {"bar": "missed, with an error in a change of 0.63 eV, where 0.5 was allowed and predicting no change gives 1.03", "least_change_taken_as_resolved": "0.65 eV"}}, "failed": {"barrier for electrons": "an error in a change of 1.63 eV, against a bar of 0.50 and 1.60 for predicting no change"}}, "known_limit": "Against 12 measured cases on GaN and SiC, ten of this method's conduction edges were within about 0.8 eV, as often high as low. MgO's was about 3 eV too low, and that of an oxide of Al and Ti 1.5 eV too high. So a change in the barrier for electrons between insulators was no better than predicting none.", "caveats": ["By our own rule, a cell is partly crystallised if its cations' strongest Bragg peak is over half a perfect crystal's. Glassy ones have 0.15 to 0.4 of it, and some lie between.", "The hybrid's gaps of these glasses can miss those of real films by about 2 eV either way. Silica's is 9.9 eV against a measured 8.9 (Afanas'ev and Stesmans, 2000), and MgO's barriers on GaN are 2.3 eV for holes and 0.1 for electrons, against a measured 1.2 and 2.8 (Supardan and colleagues, 2019)."], "quench_ps": 13.8, "partly_crystallised": false, "density_g_cm3": 6.802, "optical_permittivity_zz": 4.128, "gap_ev": {"r2scan": 4.382, "hse06": 5.492, "dielectric_dependent_pbe0": 6.178, "dielectric_dependent_pbe0_with_vibrations": 5.877}, "cations": {"La": {"anions_around": 7.333, "median_bond_angstrom": 2.504}, "Ta": {"anions_around": 5.5, "median_bond_angstrom": 1.961}}, "largest_force_left_ev_angstrom": 0.071, "structure_from_learned_potential": {"lattice_angstrom": [[11.439, 0.0, 0.0], [0.0, 11.439, 0.0], [0.0, 0.0, 11.439]], "sites_fractional": [["O", 0.0454, 0.4783, 0.6023], ["O", 0.568, 0.5518, 0.6485], ["O", 0.9738, 0.0111, 0.7955], ["La", 0.7912, 0.1297, 0.8272], ["La", 0.9086, 0.4325, 0.7508], ["O", 0.4291, 0.9771, 0.8192], ["Ta", 0.9793, 0.9467, 0.6345], ["O", 0.5911, 0.832, 0.6486], ["La", 0.4891, 0.1254, 0.3019], ["Ta", 0.7016, 0.5168, 0.5514], ["La", 0.4867, 0.0458, 0.9903], ["La", 0.9689, 0.7612, 0.2382], ["O", 0.8783, 0.4502, 0.962], ["O", 0.9327, 0.2384, 0.7351], ["La", 0.0951, 0.39, 0.4241], ["O", 0.0838, 0.0481, 0.2929], ["Ta", 0.044, 0.5131, 0.9919], ["O", 0.6784, 0.9541, 0.8934], ["O", 0.8641, 0.9383, 0.3011], ["O", 0.1086, 0.3705, 0.868], ["O", 0.202, 0.1389, 0.9761], ["Ta", 0.6971, 0.6571, 0.2768], ["La", 0.1203, 0.1678, 0.7735], ["O", 0.2946, 0.3515, 0.3793], ["O", 0.1141, 0.0395, 0.6069], ["La", 0.2457, 0.3268, 0.0353], ["O", 0.1861, 0.8992, 0.8833], ["O", 0.356, 0.1134, 0.4699], ["O", 0.8155, 0.6045, 0.626], ["O", 0.9723, 0.2536, 0.3458], ["O", 0.8283, 0.1634, 0.0262], ["La", 0.4739, 0.4486, 0.3142], ["La", 0.1733, 0.9872, 0.1034], ["Ta", 0.2323, 0.6786, 0.3633], ["Ta", 0.3431, 0.2827, 0.5345], ["O", 0.3684, 0.414, 0.8748], ["La", 0.4532, 0.819, 0.2204], ["O", 0.2322, 0.6333, 0.5255], ["O", 0.7757, 0.4135, 0.4451], ["Ta", 0.3267, 0.8458, 0.8283], ["La", 0.2177, 0.9654, 0.4334], ["La", 0.7809, 0.9853, 0.1184], ["La", 0.4307, 0.6927, 0.5915], ["O", 0.809, 0.9027, 0.6711], ["O", 0.208, 0.5467, 0.003], ["O", 0.7712, 0.5262, 0.2004], ["O", 0.3715, 0.4317, 0.6074], ["O", 0.3385, 0.9967, 0.2406], ["O", 0.3368, 0.6018, 0.2707], ["O", 0.7678, 0.7585, 0.1559], ["O", 0.5152, 0.2925, 0.4546], ["O", 0.5953, 0.4614, 0.9566], ["O", 0.3303, 0.8639, 0.6584], ["La", 0.4189, 0.5984, 0.9832], ["La", 0.4841, 0.0334, 0.627], ["O", 0.039, 0.5895, 0.8338], ["O", 0.6084, 0.0461, 0.4514], ["Ta", 0.6835, 0.823, 0.7925], ["O", 0.7994, 0.1442, 0.2691], ["O", 0.3526, 0.7964, 0.4137], ["O", 0.3359, 0.6771, 0.7989], ["O", 0.5767, 0.9874, 0.1608], ["O", 0.881, 0.0693, 0.5102], ["O", 0.5875, 0.7196, 0.8742], ["O", 0.0782, 0.6035, 0.3531], ["O", 0.9771, 0.6496, 0.0571], ["O", 0.3836, 0.8258, 0.9975], ["O", 0.5615, 0.6378, 0.1655], ["O", 0.585, 0.2228, 0.9272], ["O", 0.8236, 0.6961, 0.3878], ["O", 0.0379, 0.8043, 0.6927], ["O", 0.4274, 0.2094, 0.0993], ["O", 0.7179, 0.3844, 0.6602], ["O", 0.8134, 0.7398, 0.8528], ["La", 0.2173, 0.4979, 0.7432], ["La", 0.7359, 0.8859, 0.4701], ["O", 0.6055, 0.5757, 0.4143], ["O", 0.6421, 0.1563, 0.6831], ["O", 0.0549, 0.3951, 0.1154], ["La", 0.9924, 0.6675, 0.546], ["O", 0.1733, 0.806, 0.2699], ["La", 0.526, 0.36, 0.7514], ["La", 0.0041, 0.7983, 0.8957], ["Ta", 0.5424, 0.3302, 0.0505], ["La", 0.7428, 0.608, 0.0036], ["O", 0.3948, 0.2109, 0.6814], ["O", 0.0046, 0.8682, 0.4797], ["O", 0.4206, 0.4319, 0.1133], ["O", 0.1834, 0.2803, 0.5801], ["La", 0.7188, 0.2261, 0.5102], ["O", 0.6095, 0.7962, 0.3403], ["O", 0.9885, 0.9036, 0.0791], ["Ta", 0.9339, 0.088, 0.3528], ["La", 0.8551, 0.3219, 0.1596], ["O", 0.6278, 0.3167, 0.1863]]}, "structure_after_r2scan": {"lattice_angstrom": [[11.488, 0.216, 0.25], [0.216, 11.975, 0.197], [0.25, 0.197, 10.871]], "sites_fractional": [["O", 0.0553, 0.4883, 0.5964], ["O", 0.5484, 0.5191, 0.6518], ["O", 0.9594, 0.0049, 0.7912], ["La", 0.7898, 0.1478, 0.8144], ["La", 0.9249, 0.4233, 0.7569], ["O", 0.4421, 0.9536, 0.8308], ["Ta", 0.9847, 0.9424, 0.6304], ["O", 0.6003, 0.8391, 0.6474], ["La", 0.4795, 0.1329, 0.2865], ["Ta", 0.6904, 0.4899, 0.5627], ["La", 0.5024, 0.0708, 0.9667], ["La", 0.9737, 0.7787, 0.2504], ["O", 0.8847, 0.4606, 0.9738], ["O", 0.9462, 0.2392, 0.7397], ["La", 0.0933, 0.4014, 0.4028], ["O", 0.0849, 0.0586, 0.2825], ["Ta", 0.0457, 0.5184, 0.0026], ["O", 0.6944, 0.9661, 0.8897], ["O", 0.8692, 0.9579, 0.2997], ["O", 0.1152, 0.3753, 0.8665], ["O", 0.2045, 0.1398, 0.9702], ["Ta", 0.6992, 0.6665, 0.2903], ["La", 0.1268, 0.1592, 0.7672], ["O", 0.2917, 0.3458, 0.3676], ["O", 0.118, 0.0291, 0.5982], ["La", 0.2413, 0.3192, 0.0392], ["O", 0.1895, 0.8965, 0.878], ["O", 0.3448, 0.1094, 0.4591], ["O", 0.8101, 0.5675, 0.6266], ["O", 0.9639, 0.2604, 0.3553], ["O", 0.8286, 0.1778, 0.0191], ["La", 0.4854, 0.4459, 0.3289], ["La", 0.183, 0.9794, 0.0896], ["Ta", 0.2422, 0.6822, 0.3619], ["Ta", 0.3175, 0.2646, 0.5276], ["O", 0.3992, 0.3845, 0.9042], ["La", 0.4692, 0.8345, 0.2083], ["O", 0.2709, 0.6273, 0.5268], ["O", 0.7193, 0.3967, 0.4249], ["Ta", 0.3348, 0.8356, 0.833], ["La", 0.2198, 0.959, 0.4202], ["La", 0.7927, 0.0032, 0.1104], ["La", 0.4592, 0.7072, 0.5714], ["O", 0.8204, 0.8776, 0.6575], ["O", 0.2125, 0.5352, 0.9918], ["O", 0.7687, 0.5358, 0.2154], ["O", 0.3431, 0.3986, 0.615], ["O", 0.3417, 0.9976, 0.2261], ["O", 0.3403, 0.6062, 0.2567], ["O", 0.7681, 0.7675, 0.1642], ["O", 0.4997, 0.2791, 0.4663], ["O", 0.5986, 0.4782, 0.9755], ["O", 0.3438, 0.864, 0.6534], ["La", 0.4101, 0.6, 0.0113], ["La", 0.4713, 0.0259, 0.6209], ["O", 0.0378, 0.592, 0.8325], ["O", 0.6017, 0.0484, 0.4401], ["Ta", 0.6918, 0.8351, 0.7963], ["O", 0.7991, 0.1558, 0.2738], ["O", 0.3553, 0.7985, 0.402], ["O", 0.3488, 0.6767, 0.8026], ["O", 0.5828, 0.0025, 0.1456], ["O", 0.8828, 0.0683, 0.5192], ["O", 0.5949, 0.7387, 0.8884], ["O", 0.0867, 0.6196, 0.369], ["O", 0.9918, 0.6521, 0.0726], ["O", 0.366, 0.8055, 0.0133], ["O", 0.5686, 0.6513, 0.1707], ["O", 0.5995, 0.2399, 0.9191], ["O", 0.8236, 0.7047, 0.4002], ["O", 0.0519, 0.8055, 0.6916], ["O", 0.4245, 0.2134, 0.0895], ["O", 0.7199, 0.3562, 0.6658], ["O", 0.8194, 0.7456, 0.8546], ["La", 0.2234, 0.5155, 0.7401], ["La", 0.7364, 0.8954, 0.464], ["O", 0.6034, 0.5854, 0.431], ["O", 0.618, 0.1423, 0.6852], ["O", 0.0544, 0.4059, 0.1384], ["La", 0.9765, 0.6716, 0.5646], ["O", 0.1779, 0.8099, 0.264], ["La", 0.5069, 0.3274, 0.732], ["La", 0.0076, 0.7957, 0.901], ["Ta", 0.531, 0.3444, 0.0396], ["La", 0.7373, 0.6182, 0.0078], ["O", 0.3558, 0.1853, 0.6893], ["O", 0.0098, 0.8632, 0.4693], ["O", 0.4113, 0.4294, 0.1352], ["O", 0.1567, 0.2653, 0.5584], ["La", 0.7009, 0.214, 0.4944], ["O", 0.6, 0.7944, 0.3649], ["O", 0.9919, 0.9076, 0.0753], ["Ta", 0.9377, 0.1016, 0.3535], ["La", 0.8381, 0.3324, 0.1633], ["O", 0.6117, 0.3175, 0.1883]]}, "run_times": ["r²SCAN and HSE06 on the channel's crystal in our DFT code (4 atoms): 11 s on 16 vCPUs (Intel Xeon).", "melt, quench and vibrations of the glass with PET-MAD, 6 runs (95 atoms): 2,157 to 3,503 s each on 4 vCPUs (AMD EPYC).", "r²SCAN relaxation of the glass in our DFT code, 6 runs (95 atoms): 153 to 1,189 s each on 16 vCPUs (AMD EPYC, Intel Xeon).", "levels of the glass in our DFT code, once with HSE06 and twice with dielectric-dependent PBE0, 6 runs (95 atoms): 379 to 467 s each on 16 vCPUs (AMD EPYC, Intel Xeon).", "melt and quench of the insulator on the channel with PET-MAD, 10 runs (278 atoms): 1,157 to 1,548 s each on 16 vCPUs (AMD EPYC).", "r²SCAN relaxation of the stack in our DFT code, 10 runs (368 atoms): 582 to 1,525 s each on 16 vCPUs (Intel Xeon)."]}